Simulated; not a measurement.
{"formula": "CaCo4P2", "space_group": "P4_2/mnm", "property": "magnetic moments under pressure", "method": {"name": "r²SCAN, from cells of slightly less and more volume with the shape and atoms relaxed, at 0 K", "program": "dft", "known_error": "In our tests of r²SCAN on three strongly magnetic metals, the net moment's fall with pressure was within 12% of the measured one in two of them, but three times too small in YFe₂, and in 29 crystals whose d ln m/d ln V was 1 or more, another meta-GGA found no magnetic order in half, and typically differed by a factor of two in the rest."}, "notes": ["The remaining notes are on the crystal's structure and ground state.", "r²SCAN puts the magnetic metals Cr, Fe and Co too low in energy beside many of their compounds, so one that has been made can seem unstable, most of all where that element is among its competing phases.", "r²SCAN can give a metal moments that are too large, or that the real one lacks, and can choose the wrong order."], "caution": "Some of these results are doubtful; see the notes after them.", "values": {"log_moment_slope_with_log_volume": 4.17, "hydrostatic_bulk_modulus_GPa": 121}, "structure": {"cell": {"a": 7.038, "c": 3.574}, "sites": [["Ca", "2a", 0, 0, 0], ["Co", "8i", 0.1584, 0.5795, 0], ["P", "4f", 0.2759, 0.2759, 0]], "relaxed_in": "r²SCAN", "starting_structure": "a calculated one from the Alexandria database"}, "ground_state": {"method": "r²SCAN", "program": "dft", "energy_above_hull_meV_per_atom": 94, "magnetic_order": "antiferromagnetic", "kind_of_order_is_decided_in_this_method": false}, "notes_on_the_results": {"notes": ["With 2% less and more volume (steps of 0.02 in ln V), and the shape and atoms relaxed, in the same magnetic order, the pressure changes by +2.40 and −2.44 GPa, which is a bulk modulus of 121 GPa. Each 1% of volume changes a by 0.31% and c by 0.38%.", "The integral of the spin density's size, which is 0.80 μB per atom, changes by −9.66% when squeezed and by +7.03% when stretched, so d ln m/d ln V is 4.17.", "Its elastic constants didn't settle whether the structure is mechanically stable, and these results are for it with its symmetry kept.", "The remaining notes are on the crystal's structure and ground state.", "The magnetic order is undecided, since the lowest states are too close to rank with confidence."]}, "run_times": {"this_property": ["r²SCAN relaxation in a fixed cell, 7 runs (14 atoms, 504 k-points, spin-polarised): from 42 s (2 steps) to 66 s (4 steps) on 16 vCPUs (Intel Xeon), summing to 6.1 min."]}}